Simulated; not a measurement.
{"series": "Capture at the levels of Ge_Ga–Zn_Ga in β-Ga₂O₃", "what_changes": "the charge", "about": "These values are gathered from the members' own records, and the series may have further members that aren't given here. A pair of members is compared in the methods that have both. The methods disagree on it if two put it in opposite orders, each by more than any stated margin, and it's otherwise too close to tell if one is within that margin. Signs are counted likewise. A percentage is null where the mean size is within the margin. Agreement between methods doesn't show that they're right.", "quantities": [{"quantity": "the level above the valence band, in eV", "methods_and_checks": ["DFT, in supercells of 120 to 224 sites, with the screened hybrid HSE06, r²SCAN with 1/ε∞ of exact exchange (DD-r²SCAN), the middle-range hybrid HISS and plain r²SCAN. Each has its own band edges and its own curves, along the line between the two charges' minima. A small v is a vacancy. HSE06's levels passed their lab check, missing 55 measured ones, mostly in Si, Ge and GaN, by 0.13 eV on average (10% of the gap), while HISS's and r²SCAN's failed it. HSE06's differences within a host missed by 0.14 eV, nearly their own mean size, its only three in oxides were about 0.4 eV too shallow, and no gate oxide or silicon nitride was checked."], "members": [{"member": "(+2/+1)", "note": "It lies on site 1 of Ga's 2 kinds (4 O at a mean 1.84 Å in the crystal) and site 1 of Ga's 2 kinds (4 O at a mean 1.84 Å in the crystal). Its own record has further notes. It's outside the gap in r²SCAN.", "HSE06": 0.3, "HISS": 0.92, "r²SCAN": -0.33}, {"member": "(+1/0)", "note": "It lies on site 1 of Ga's 2 kinds (4 O at a mean 1.84 Å in the crystal) and site 1 of Ga's 2 kinds (4 O at a mean 1.84 Å in the crystal).", "HSE06": 0.71, "DD-r²SCAN": 1.46, "HISS": 1.26, "r²SCAN": 0.09}]}, {"quantity": "the mean of the two charges' relaxation energies, in eV", "methods_and_checks": ["DFT, in supercells of 120 to 224 sites, with the screened hybrid HSE06, r²SCAN with 1/ε∞ of exact exchange (DD-r²SCAN), the middle-range hybrid HISS and plain r²SCAN. Each has its own band edges and its own curves, along the line between the two charges' minima. A small v is a vacancy. These missed their lab check: 20 in HSE06, mostly in GaN, were too large by 0.17 eV on average (53% of their mean), as an offset and not a factor, though changes within a host were good to 28%."], "members": [{"member": "(+2/+1)", "note": "It lies on site 1 of Ga's 2 kinds (4 O at a mean 1.84 Å in the crystal) and site 1 of Ga's 2 kinds (4 O at a mean 1.84 Å in the crystal). Its own record has further notes. HSE06's and r²SCAN's rest on an extended curve.", "DD-r²SCAN": 1.3, "HISS": 1.39}, {"member": "(+1/0)", "note": "It lies on site 1 of Ga's 2 kinds (4 O at a mean 1.84 Å in the crystal) and site 1 of Ga's 2 kinds (4 O at a mean 1.84 Å in the crystal). HSE06's and r²SCAN's rest on an extended curve.", "HSE06": 1.16, "DD-r²SCAN": 1.3, "HISS": 1.38, "r²SCAN": 0.7}]}, {"quantity": "the classical barrier to capturing an electron, in eV, where the level is in the gap and the curves give one under 2.5", "methods_and_checks": ["DFT, in supercells of 120 to 224 sites, with the screened hybrid HSE06, r²SCAN with 1/ε∞ of exact exchange (DD-r²SCAN), the middle-range hybrid HISS and plain r²SCAN. Each has its own band edges and its own curves, along the line between the two charges' minima. A small v is a vacancy. These missed their lab check: half of 16 in HSE06 were 0.12 to 2.3 eV where the measured activation energy is under 0.09, so a high one doesn't show that the real capture is slow."], "members": [{"member": "(+2/+1)", "note": "It lies on site 1 of Ga's 2 kinds (4 O at a mean 1.84 Å in the crystal) and site 1 of Ga's 2 kinds (4 O at a mean 1.84 Å in the crystal). Its own record has further notes. HSE06's, DD-r²SCAN's and HISS's rest on an extended curve."}, {"member": "(+1/0)", "note": "It lies on site 1 of Ga's 2 kinds (4 O at a mean 1.84 Å in the crystal) and site 1 of Ga's 2 kinds (4 O at a mean 1.84 Å in the crystal)."}]}, {"quantity": "the classical barrier to capturing a hole, in eV, where the level is in the gap and the curves give one under 2.5", "methods_and_checks": ["DFT, in supercells of 120 to 224 sites, with the screened hybrid HSE06, r²SCAN with 1/ε∞ of exact exchange (DD-r²SCAN), the middle-range hybrid HISS and plain r²SCAN. Each has its own band edges and its own curves, along the line between the two charges' minima. A small v is a vacancy. These missed their lab check: half of 16 in HSE06 were 0.12 to 2.3 eV where the measured activation energy is under 0.09, so a high one doesn't show that the real capture is slow."], "members": [{"member": "(+2/+1)", "note": "It lies on site 1 of Ga's 2 kinds (4 O at a mean 1.84 Å in the crystal) and site 1 of Ga's 2 kinds (4 O at a mean 1.84 Å in the crystal). Its own record has further notes.", "DD-r²SCAN": 0.01, "HISS": 0.04}, {"member": "(+1/0)", "note": "It lies on site 1 of Ga's 2 kinds (4 O at a mean 1.84 Å in the crystal) and site 1 of Ga's 2 kinds (4 O at a mean 1.84 Å in the crystal). HSE06's, DD-r²SCAN's and r²SCAN's rest on an extended curve.", "HSE06": 0.02, "DD-r²SCAN": 0.02, "HISS": 0.0}]}]}